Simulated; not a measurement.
{"title": "Ligand swap with a co-reactant, on α-cristobalite SiO₂(101) with 4.9 single silanols per nm²: first TaF₅ monomer binds at O–H and loses F as HF; and in this step SiH₄ swaps H for the grafted group's F", "sort": "ligand swap with a co-reactant", "process": "Steps of this sort occur in a co-reactant's half-cycle of atomic layer deposition. These molecules and this surface are one of many combinations that were calculated for comparison, and need not be a working process.", "equation": "O–TaF₄* + SiH₄ → O–TaHF₃* + SiH₃F", "notation": "A star marks what is bound to the surface. The atoms before a grafted atom count the surface's hydrogens that its ligands have taken, and it may be bonded to more.", "surface": "α-cristobalite SiO₂(101) with 4.9 single silanols per nm², carrying the product of O–H* + TaF₅ → O–TaF₄* + HF. Its Ta atom is bonded to one O and one OH of the face's own", "molecules": ["TaF₅, tantalum pentafluoride", "SiH₄, silane"], "series": [{"series": "on α-cristobalite SiO₂(101) with 4.9 single silanols per nm²: first TaL₅ binds at O–H and loses L as HL; and in this step SiH₄ swaps H for the grafted group's L", "what_changes": "the ligand L", "here": "F"}, {"series": "on α-cristobalite SiO₂(101) with 4.9 single silanols per nm²: first TaF₅ monomer binds at O–H and loses F as HF; and in this step a molecule swaps H for the grafted group's F", "what_changes": "the molecule", "here": "SiH₄"}], "method": {"slab": "The slab was cut from the bulk crystal, with two sheets of tetrahedra. Its lowest layers are held at the bulk's places, and their cut bonds are capped with H. Its top was annealed with the learned potential PET-MAD-S 1.6, and r²SCAN+rVV10 then chose among several forms. The cell has r²SCAN+rVV10's own lattice constants. For this record DFT relaxed all but the 40 held atoms of the slab's 116 (TaSi₃₂H₁₅O₆₄F₄), in a periodic cell of 12.86 by 12.86 Å at 99° (1.63 nm²) that is 25 Å high. Any DFT that went into making the slab beforehand, as for its lattice constants, was done in our DFT code, another plane-wave PAW code.", "dft": "Plane-wave PAW DFT in VASP 6.6.1, with a cutoff of 500 eV, the Γ point alone, Gaussian smearing of 0.01 eV and a dipole correction. Each gas is one molecule in a box, at the same cutoff. The PAW datasets are VASP's F_GW_new, H_GW, O_GW_new, Si and Ta_sv_GW, whose projectors are applied in real space on slabs. Structures were converged on r²SCAN+rVV10's own forces, to 0.03 eV/Å unless a doubt says otherwise, by our optimiser, in which a learned potential only chooses the next point. Each energy is then a single point from a fresh start, with its total moment held at a whole number. Where a closed shell on a slab had orbitals that polarise easily, or a narrow gap, a start with opposed moments was tried too, and a triplet if that won, if the gap was narrow or, in r²SCAN+rVV10, if one atom had filled and empty levels close together. A molecule with a small gap was tried at other total moments. Other methods began from r²SCAN+rVV10's moments, and on a slab kept an open shell's total. The lowest state is given, and that search can miss a lower one. The values in HSE06-D3(BJ), rev-vdW-DF2 and RPBE are such single points on r²SCAN+rVV10's structures, and not those methods' own minima or saddles. RPBE has no dispersion term, so can put a state that dispersion binds, as it does a large adsorbed molecule, far too high. Short launches in RPBE start each run, seed its spins, and print the charges of r²SCAN+rVV10's orbitals, which they then hold still. Their energies and forces, of which VASP can warn, aren't used.", "search": "Paths were searched with the potential PET-MAD (PET-MAD-S 1.6, learned from r²SCAN without spin), with D3(BJ) added. From 4 choices of reacting atoms it relaxed 274 poses with the bonds half made, tried to climb from 37 of them to saddles, and drove the bonds from 20 other starts, and found 32 paths, repeats included. A second learned potential made 171 further searches for saddles and relaxed 200 poses of the adsorbed gas. The path that is given began as the second potential's proposal. 6 of the lowest paths were then tried in DFT. The record gives one that runs downhill from the gas if there is one, and otherwise the lowest, preferring those without side reactions. Each saddle has a negative curvature in DFT, and was followed down on both sides. A lower path, or another reaction altogether, may exist. Any barrier between the gas and the path's start wasn't searched for in DFT.", "zero_point_terms": "They are harmonic, from the vibrations of 13 atoms at and around the reacting bonds, with all the others held. Each is for r²SCAN+rVV10's own states, and needn't suit a method whose value is between others. DFT's are from central differences of 0.03 Å, which soften the turning of an X–H, so that a free H₂'s or HF's reads up to about 200i cm⁻¹. "}, "known_errors": ["This sort of step hasn't been checked against measurements. Where 17 of our saddles' energies from the gas were set against experiments, mostly for small molecules on silicon and metals, r²SCAN+rVV10 was off by 0.38 eV on average (70% of their mean size), and too low in 16. On the same structures the error was 0.30 eV (55%) in rev-vdW-DF2, 0.28 eV (51%) in RPBE. These checks, and any counts of repeated searches, are from calculations in our DFT code, another code. On our DFT code's structures for 81 cases, VASP's barriers and energies differed from that code's by a mean 0.016 eV in r²SCAN+rVV10 (1.4% of their mean size), by 0.009 eV or less in HSE06-D3(BJ) and RPBE (under 1%), and by 0.031 eV in rev-vdW-DF2 (3%). In the 38 quickest of 64 cases that were repeated whole, r²SCAN+rVV10's values differed by a median 0.013 eV (1%). But three of those searches ended with another path or site, and had values up to fourfold, or 1.5 eV, apart.", "In 97 random steps of this kind, searched with one potential, a second search with twice the tries found a path more than 0.1 eV lower, or one with no barrier, in 16, where barriers averaged 0.9 eV. Three slower ones hadn't ended, and neither search can find a mechanism that wasn't among its routes.", "In our DFT code, a finer k-mesh moved barriers and reaction energies by under 0.01 eV on average (under 1%), and by 0.17 eV at most.", "Energies are electronic ones, extrapolated to no smearing, with no zero-point, thermal or entropy terms and no spin–orbit coupling. They hold for this slab and coverage, and the slab's size wasn't varied for this case."], "reacting_bonds": {"site_and_mechanism": "through a ring of four atoms", "bonds_to_form": ["Ta112–H118", "Si117–F113"], "bonds_to_break": ["H118–Si117"], "bonds_free_to_break_or_stay": ["Ta112–F113"]}, "outcome": "One saddle was found on the path.", "values": [{"quantity": "barrier", "definition": "The energy of the saddle less that of the adsorbed complex. The path itself starts 0.08 eV above the latter, and no barrier between those two was calculated.", "eV": {"r²SCAN+rVV10": 1.2, "HSE06-D3(BJ)": 1.31, "rev-vdW-DF2": 1.28, "RPBE": 1.52}, "agreement": "The slab's 3 methods with dispersion span 0.11 eV, or 9% of r²SCAN+rVV10's value.", "zero_point_term_to_add_eV": {"r²SCAN+rVV10": 0.07}}, {"quantity": "saddle's energy from the gas", "definition": "The energy of the saddle less that of the reactants apart. It's negative where the saddle lies below the gas's level.", "eV": {"r²SCAN+rVV10": 0.87, "HSE06-D3(BJ)": 0.93, "rev-vdW-DF2": 0.95, "RPBE": 1.6}, "agreement": "The slab's 3 methods with dispersion agree on the sign, and span 0.08 eV, or 9% of r²SCAN+rVV10's value. RPBE, without dispersion, has the same sign as r²SCAN+rVV10.", "zero_point_term_to_add_eV": {"r²SCAN+rVV10": 0.11}}, {"quantity": "reverse barrier", "definition": "The energy of the saddle less that of the path's end.", "eV": {"r²SCAN+rVV10": 0.26, "HSE06-D3(BJ)": 0.35, "rev-vdW-DF2": 0.26, "RPBE": 0.41}, "agreement": "The slab's 3 methods with dispersion span 0.09 eV, or 35% of r²SCAN+rVV10's value.", "zero_point_term_to_add_eV": {"r²SCAN+rVV10": 0.02}}, {"quantity": "largest rise", "definition": "Each method's own largest rise from one state to a later one, between the reactants and the products, among the states that it calculated. In r²SCAN+rVV10 it's from the adsorbed complex to the saddle.", "eV": {"r²SCAN+rVV10": 1.2, "HSE06-D3(BJ)": 1.31, "rev-vdW-DF2": 1.28, "RPBE": 1.6}, "agreement": "The slab's 3 methods with dispersion span 0.11 eV, or 9% of r²SCAN+rVV10's value.", "zero_point_term_to_add_eV": {"r²SCAN+rVV10": 0.07}}, {"quantity": "adsorption energy", "definition": "The energy of the adsorbed complex less that of the reactants apart. It's negative where the gas binds, before it reacts. Only places near the reacting sites were searched.", "eV": {"r²SCAN+rVV10": -0.33, "HSE06-D3(BJ)": -0.38, "rev-vdW-DF2": -0.32, "RPBE": 0.08}, "agreement": "The slab's 3 methods with dispersion agree on the sign, and span 0.06 eV, or 18% of r²SCAN+rVV10's value. RPBE, without dispersion, has the opposite sign to r²SCAN+rVV10.", "zero_point_term_to_add_eV": {"r²SCAN+rVV10": 0.04}}, {"quantity": "reaction energy", "definition": "The energy of the products apart less that of the reactants apart. It's negative where the step releases energy. The surface after was relaxed from this path's end, and may not be in its lowest form.", "eV": {"r²SCAN+rVV10": 0.81, "HSE06-D3(BJ)": 0.71, "rev-vdW-DF2": 0.78, "RPBE": 0.73}, "agreement": "The slab's 3 methods with dispersion agree on the sign, and span 0.10 eV, or 12% of r²SCAN+rVV10's value. RPBE, without dispersion, has the same sign as r²SCAN+rVV10.", "zero_point_term_to_add_eV": {"r²SCAN+rVV10": 0.02}}, {"quantity": "reaction energy before anything leaves", "definition": "The energy of the path's end less that of the reactants apart.", "eV": {"r²SCAN+rVV10": 0.61, "HSE06-D3(BJ)": 0.58, "rev-vdW-DF2": 0.69, "RPBE": 1.19}, "agreement": "The slab's 3 methods with dispersion agree on the sign, and span 0.11 eV, or 18% of r²SCAN+rVV10's value. RPBE, without dispersion, has the same sign as r²SCAN+rVV10.", "zero_point_term_to_add_eV": {"r²SCAN+rVV10": 0.09}}, {"quantity": "desorption energy of what leaves", "definition": "The energy of the products apart less that of the path's end. It includes the surface's relaxation afterwards, and no barrier to it was searched for.", "eV": {"r²SCAN+rVV10": 0.2, "HSE06-D3(BJ)": 0.13, "rev-vdW-DF2": 0.1, "RPBE": -0.47}, "agreement": "The slab's 3 methods with dispersion agree on the sign, and span 0.10 eV, or 50% of r²SCAN+rVV10's value. RPBE, without dispersion, has the opposite sign to r²SCAN+rVV10.", "zero_point_term_to_add_eV": {"r²SCAN+rVV10": -0.07}}], "rate_constants": {"about": "log₁₀ of rates in s⁻¹ over one saddle at one site, by harmonic transition-state theory. Each takes its method's energies, and r²SCAN+rVV10's quantum vibrations of the atoms that the zero-point terms cover, with those under 50 cm⁻¹ raised to that. The spread is that of the methods with dispersion. It isn't the whole error, since tunnelling, other paths, anharmonic motion and the other atoms' entropy are left out. None is given where a barrier is too low for the theory, or from a molecule that the method binds by under 3kT. They haven't been checked against measurements, and aren't rates of growth or etching.", "tables": [{"of": "From the gas over the saddle. It's for a free site and an ideal gas at 1 Torr, and holds while adsorbed molecules mostly desorb again. None is given where they would mostly fill the site.", "rates": [{"celsius": 100, "log10_per_second": {"r²SCAN+rVV10": -11.1, "HSE06-D3(BJ)": -11.9, "rev-vdW-DF2": -12.1, "RPBE": -20.9}, "spread_in_decades": 1.0}, {"celsius": 200, "log10_per_second": {"r²SCAN+rVV10": -8.3, "HSE06-D3(BJ)": -9.0, "rev-vdW-DF2": -9.2, "RPBE": -16.1}, "spread_in_decades": 0.9}, {"celsius": 300, "log10_per_second": {"r²SCAN+rVV10": -6.5, "HSE06-D3(BJ)": -7.1, "rev-vdW-DF2": -7.2, "RPBE": -12.9}, "spread_in_decades": 0.7}, {"celsius": 400, "log10_per_second": {"r²SCAN+rVV10": -5.2, "HSE06-D3(BJ)": -5.7, "rev-vdW-DF2": -5.8, "RPBE": -10.7}, "spread_in_decades": 0.6}]}, {"of": "From the adsorbed complex over the saddle. The molecule can desorb instead, so this doesn't rank gases by how readily they react.", "rates": [{"celsius": 100, "log10_per_second": {"r²SCAN+rVV10": -5.9, "HSE06-D3(BJ)": -7.5, "rev-vdW-DF2": -6.9, "RPBE": null}, "spread_in_decades": 1.6}, {"celsius": 200, "log10_per_second": {"r²SCAN+rVV10": -2.4, "HSE06-D3(BJ)": -3.6, "rev-vdW-DF2": -3.2, "RPBE": null}, "spread_in_decades": 1.2}, {"celsius": 300, "log10_per_second": {"r²SCAN+rVV10": -0.2, "HSE06-D3(BJ)": -1.2, "rev-vdW-DF2": -0.8, "RPBE": null}, "spread_in_decades": 1.0}, {"celsius": 400, "log10_per_second": {"r²SCAN+rVV10": 1.4, "HSE06-D3(BJ)": 0.6, "rev-vdW-DF2": 0.9, "RPBE": null}, "spread_in_decades": 0.8}]}, {"of": "Backwards from the path's end over the saddle. The molecule can desorb instead, so this doesn't rank gases by how readily they react.", "rates": [{"celsius": 100, "log10_per_second": {"r²SCAN+rVV10": 8.0, "HSE06-D3(BJ)": null, "rev-vdW-DF2": null, "RPBE": null}}, {"celsius": 200, "log10_per_second": {"r²SCAN+rVV10": 8.7, "HSE06-D3(BJ)": null, "rev-vdW-DF2": null, "RPBE": null}}]}]}, "notes": ["A separate search over sites and conformers found no product of this equation alone that lies more than 0.05 eV below this path's.", "HSE06-D3(BJ)'s exact exchange is on VASP's coarser grid (PRECFOCK = Fast). "], "states": {"about": "All of these are r²SCAN+rVV10's, unless a key names another method. An atom's number is its place in the cell, and a bonded neighbour is any atom within about 1.3 times the sum of the covalent radii, which at a saddle can be a mere contact. Energies count from the surface before the step, with any arriving gas far away. An imaginary wavenumber is from DFT's curvature along a direction that the optimiser's model gave, so its size is roughly a lower limit. Stiff vibrations are the harmonic ones above 1300 cm⁻¹, of the atoms around the reacting bonds alone. A slab's gap and edges are those of the whole thin slab at its k-points, surface states and underside included, so they aren't the material's own. Where a molecule has no bound empty level, its LUMO is a state of its box. The dipole is the whole cell's, and is positive where its positive end is on top. Bader's charges are from VASP's smooth valence density, in basins that critic2 found, and in tests lay up to 0.23 e from those of our DFT code (about 6% of Si's, and 10% of H's). ", "in_order": [{"state": "the surface before the step", "is": "a minimum", "lengths_Å": {"Ta112–F113": 1.84}, "stiff_vibrations_per_cm": [3735], "bonded_neighbours_Å": {"Ta112": "F113 1.84, F116 1.89, F115 1.90, F114 1.91, O98 1.91, O104 2.29", "F113": "Ta112 1.84"}, "bader_charges_e": {"Ta112": 3.15, "F113": -0.6}, "gap_eV": {"r²SCAN+rVV10": 4.99, "HSE06-D3(BJ)": 6.3}, "band_edges_from_the_vacuum_eV": {"r²SCAN+rVV10": {"highest_filled": -8.42, "lowest_empty": -3.42}, "HSE06-D3(BJ)": {"highest_filled": -9.36, "lowest_empty": -3.06}}, "dipole_e_Å": -0.36}, {"state": "the arriving gas", "is": "a molecule of SiH₄", "lengths_Å": {"H118–Si117": 1.48}, "stiff_vibrations_per_cm": [2233, 2242, 2243, 2244], "bonded_neighbours_Å": {"Si117": "H118 1.48, H120 1.48, H119 1.48, H121 1.48", "H118": "Si117 1.48"}, "bader_charges_e": {"Si117": 2.6, "H118": -0.65}, "homo_lumo_gap_eV": {"r²SCAN+rVV10": 8.76, "HSE06-D3(BJ)": 9.01}}, {"state": "the adsorbed complex", "is": "a minimum off the path, the lowest that was found with the gas whole, which may lie at another site", "energy_eV": -0.33, "lengths_Å": {"H118–Si117": 1.48, "H121–H108": 1.61, "Si117–H108": 2.7}, "stiff_vibrations_per_cm": [2166, 2240, 2261, 2273, 3412], "bonded_neighbours_Å": {"H108": "O104 0.98", "Si117": "H119 1.48, H120 1.48, H118 1.48, H121 1.49", "H118": "Si117 1.48", "H121": "Si117 1.49"}, "bader_charges_e": {"H108": 0.67, "Si117": 2.57, "H118": -0.64, "H121": -0.65, "sum over the atoms from the gas": 0.05}, "gap_eV": {"r²SCAN+rVV10": 5.05, "HSE06-D3(BJ)": 6.33}, "dipole_e_Å": -0.28}, {"state": "the path's start", "is": "a minimum", "energy_eV": -0.25, "lengths_Å": {"Ta112–H118": 3.35, "Si117–F113": 3.18, "H118–Si117": 1.48, "Ta112–F113": 1.84}}, {"state": "the saddle", "is": "a saddle", "energy_eV": 0.87, "lengths_Å": {"Ta112–H118": 1.87, "Si117–F113": 1.84, "H118–Si117": 1.69, "Ta112–F113": 2.1}, "angles_deg": {"Si117–H118–Ta112": 116, "F113–Ta112–H118": 64, "H118–Si117–F113": 74, "Ta112–F113–Si117": 100}, "imaginary_wavenumber_per_cm": 206, "stiff_vibrations_per_cm": [1449, 1696, 2147, 2179, 2274, 3549], "bonded_neighbours_Å": {"Ta112": "F116 1.87, F115 1.91, F114 1.91, F113 2.10, H118 1.87, O98 1.92, O104 2.28", "F113": "Si117 1.84, Ta112 2.10", "Si117": "H121 1.47, H120 1.49, H119 1.49, H118 1.69, F113 1.84", "H118": "Si117 1.69, Ta112 1.87"}, "bader_charges_e": {"Ta112": 3.03, "F113": -0.8, "Si117": 2.73, "H118": -0.56}, "gap_eV": {"r²SCAN+rVV10": 4.16, "HSE06-D3(BJ)": 5.13}, "dipole_e_Å": -0.38}, {"state": "the path's end", "is": "a minimum", "energy_eV": 0.61, "lengths_Å": {"Ta112–H118": 1.76, "Si117–F113": 1.66, "H118–Si117": 2.54, "Ta112–F113": 2.35}, "stiff_vibrations_per_cm": [1874, 2265, 2288, 2300, 3734], "bonded_neighbours_Å": {"Ta112": "H118 1.76, F116 1.88, F114 1.90, F115 1.92, F113 2.35, O98 1.91, O104 2.44", "F113": "Si117 1.66, Ta112 2.35", "Si117": "H121 1.47, H119 1.47, H120 1.47, F113 1.66", "H118": "Ta112 1.76"}, "bader_charges_e": {"Ta112": 2.94, "F113": -0.85, "Si117": 2.75, "H118": -0.39}, "gap_eV": {"r²SCAN+rVV10": 4.85, "HSE06-D3(BJ)": 5.94}, "dipole_e_Å": -0.16}, {"state": "the surface after the step", "is": "a minimum", "lengths_Å": {"Ta112–H118": 1.75}, "stiff_vibrations_per_cm": [1979, 3765], "bonded_neighbours_Å": {"Ta112": "H118 1.75, F116 1.88, F115 1.89, F114 1.90, O98 1.90, O104 2.40", "H118": "Ta112 1.75"}, "bader_charges_e": {"Ta112": 2.92, "H118": -0.38}, "gap_eV": {"r²SCAN+rVV10": 4.48, "HSE06-D3(BJ)": 5.81}, "band_edges_from_the_vacuum_eV": {"r²SCAN+rVV10": {"highest_filled": -8.36, "lowest_empty": -3.88}, "HSE06-D3(BJ)": {"highest_filled": -9.27, "lowest_empty": -3.46}}, "dipole_e_Å": -0.3}, {"state": "the leaving gas", "is": "a molecule of SiH₃F", "lengths_Å": {"Si117–F113": 1.6}, "stiff_vibrations_per_cm": [2246, 2254, 2255], "bonded_neighbours_Å": {"F113": "Si117 1.60", "Si117": "H119 1.48, H120 1.48, H121 1.48, F113 1.60"}, "bader_charges_e": {"F113": -0.85, "Si117": 2.81}, "homo_lumo_gap_eV": {"r²SCAN+rVV10": 7.99, "HSE06-D3(BJ)": 8.6}}]}, "structures": {"about": "Positions in Å of the reacting groups and the atoms that hold them, with the vacuum along +z. The slab is periodic in its plane, so two bonded atoms may be printed a cell apart. The minima and saddles are r²SCAN+rVV10's.", "the path's start": "O98 1.76 11.21 13.83; O104 4.70 11.71 14.20; Ta112 2.82 11.30 15.41; F113 1.50 11.02 16.65; F114 3.35 9.49 15.14; F115 2.70 13.20 15.41; F116 4.23 11.40 16.68; Si117 -0.68 8.93 15.64; H118 0.68 8.74 15.08; H119 -1.61 8.00 14.96; H120 -1.11 10.33 15.40; H121 -0.64 8.66 17.09", "the saddle": "O98 1.65 11.21 13.81; O104 4.65 11.44 14.15; Ta112 2.74 11.45 15.38; F113 1.06 12.50 16.08; F114 3.40 9.66 15.32; F115 3.14 13.28 15.05; F116 3.41 11.58 17.11; Si117 -0.14 11.11 16.21; H118 1.39 10.41 16.16; H119 -0.54 9.81 15.61; H120 -1.11 12.04 15.57; H121 -0.29 11.07 17.68", "the path's end": "O98 1.62 11.17 13.81; O104 4.74 11.65 14.23; Ta112 2.63 11.33 15.42; F113 0.72 12.50 16.12; F114 3.52 9.67 15.20; F115 2.84 13.23 15.17; F116 3.38 11.54 17.13; Si117 -0.72 11.74 16.40; H118 1.41 10.36 16.21; H119 -1.00 10.85 15.25; H120 -1.67 12.87 16.46; H121 -0.61 11.03 17.68"}, "run_times": ["search for the lowest product with the learned potential PET-MAD and D3(BJ), 2 runs (118 to 121 atoms): 278 to 775 s each on 16 vCPUs (AMD EPYC, Intel Xeon).", "first guesses at the step's saddles with the learned potential PET-MAD and D3(BJ), 2 runs (118 to 121 atoms): 335 to 489 s each on 16 vCPUs (AMD EPYC, Intel Xeon).", "relaxations with a learned potential, and not DFT, 3 runs (116 to 121 atoms): 30 to 49 s each on one shared H100.", "checks of the proposed structures with the learned potential PET-MAD and D3(BJ), 3 runs (118 to 121 atoms): 32 to 196 s each on 8 vCPUs (AMD EPYC, Intel Xeon).", "r²SCAN+rVV10 relaxation in VASP, with the learned potential PET-MAD choosing the steps, 15 runs (112 to 121 atoms): 262 to 631 s each on 32 vCPUs (AMD EPYC, Intel Xeon).", "r²SCAN+rVV10 single point in VASP, after a rough start in RPBE, 18 runs (112 to 121 atoms): 194 to 854 s each on 32 vCPUs (AMD EPYC, Intel Xeon).", "r²SCAN+rVV10 relaxation of a molecule in VASP, with the learned potential PET-MAD choosing the steps, 3 runs (5 to 6 atoms): 114 to 268 s each on 8 vCPUs (AMD EPYC, Intel Xeon).", "r²SCAN+rVV10 single point of a molecule in VASP, after a rough start in RPBE, 3 runs (5 to 6 atoms): 119 to 239 s each on 8 vCPUs (AMD EPYC).", "search for the step's paths with the learned potential PET-MAD and D3(BJ) (121 atoms): 4,051 s on 16 vCPUs (AMD EPYC).", "searches for saddles and their ends with a learned potential, and not DFT, 3 runs (121 atoms): 24 to 89 s each on one shared H100.", "turning groups about their bonds, with no energies: 3 s on 4 vCPUs (AMD EPYC).", "r²SCAN+rVV10 search for saddles and their ends in VASP, with the learned potential PET-MAD choosing the steps (121 atoms): 5,987 s on 32 vCPUs (AMD EPYC).", "rev-vdW-DF2 single point of a molecule in VASP, after a rough start in RPBE, 2 runs (5 atoms): 52 s each on 8 vCPUs (AMD EPYC, Intel Xeon).", "RPBE single point of a molecule in VASP, after a rough start in RPBE, 2 runs (5 atoms): 25 to 28 s each on 8 vCPUs (AMD EPYC).", "HSE06-D3(BJ) single point of a molecule in VASP, after a rough start in RPBE, 2 runs (5 atoms): 29 to 36 s each on 8 vCPUs (Intel Xeon).", "rev-vdW-DF2 single point in VASP, after a rough start in RPBE, 5 runs (116 to 121 atoms): 321 to 747 s each on 16 vCPUs (AMD EPYC, Intel Xeon).", "RPBE single point in VASP, after a rough start in RPBE, 5 runs (116 to 121 atoms): 185 to 621 s each on 16 vCPUs (AMD EPYC).", "HSE06-D3(BJ) single point in VASP, after a rough start in RPBE, 5 runs (116 to 121 atoms): 520 to 3,698 s each on 32 vCPUs (AMD EPYC, Intel Xeon).", "r²SCAN+rVV10 force constants by finite differences in VASP, 5 runs (116 to 121 atoms): 4,777 to 10,073 s each on 32 vCPUs (AMD EPYC).", "r²SCAN+rVV10 force constants by finite differences in VASP, 2 runs (5 atoms): 899 to 1,045 s each on 8 vCPUs (AMD EPYC, Intel Xeon)."]}